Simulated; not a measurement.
{"formula": "Ba2ScInS5", "space_group": "Cmc2_1", "property": "electronic permittivity and Born charges", "method": {"name": "HSE06 perturbation theory, with the ions held, on the structure from r²SCAN+rVV10", "program": "dft", "known_error": "In our tests of HSE06 on 19 crystals without moments, the electronic permittivity was typically 2% from the measured one, and at worst 35% too low."}, "notes": ["The indices and the reflectance, at normal incidence, hold well below the gap and above the vibrations, and the polarisability is by Clausius and Mossotti's relation. A single permittivity is a mean over directions, and the single index and the reflectance follow from the mean electronic permittivity. The principal indices are listed lowest first, and the birefringence is their spread.", "Tensors have x along a and y in the plane of a and b, and a Born tensor is that of the atom at its site's listed position, with a row for each direction of the field. An element's sites are numbered in the structure's order.", "The structure's stability wasn't tested in HSE06.", "The remaining notes are on the crystal's structure and ground state.", "The gap in r²SCAN+rVV10 is typically 20 to 30% too narrow, by our tests."], "caution": "Some of these results are doubtful; see the notes after them.", "structure": {"cell": {"a": 4.031, "b": 17.85, "c": 12.78}, "sites": [["Ba", "4a", 0, 0.1171, 0], ["Ba", "4a", 0, 0.1361, 0.3744], ["Sc", "4a", 0, 0.2141, 0.6648], ["In", "4a", 0, 0.4469, 0.2399], ["S", "4a", 0, 0.0554, 0.6285], ["S", "4a", 0, 0.2893, 0.0367], ["S", "4a", 0, 0.3112, 0.3048], ["S", "4a", 0, 0.3511, 0.6832], ["S", "4a", 0, 0.4955, 0.9094]], "relaxed_in": "r²SCAN+rVV10", "starting_structure": "a calculated one from the Alexandria database"}, "values": {"electronic_permittivity": 5.29, "refractive_index": 2.3, "principal_refractive_indices": [2.272, 2.283, 2.347], "birefringence": 0.075, "reflectance_below_the_gap": 0.155, "electronic_polarisability_Å3_per_formula_unit": 32.3, "electronic_permittivity_tensor": [[5.51, 0, 0], [0, 5.21, 0], [0, 0, 5.16]], "born_charges_e": [{"site": "Ba1", "mean": 2.68, "tensor": [[2.43, 0, 0], [0, 2.74, 0.47], [0, 0.44, 2.88]]}, {"site": "Ba2", "mean": 2.78, "tensor": [[2.59, 0, 0], [0, 2.77, -0.39], [0, -0.01, 2.98]]}, {"site": "Sc", "mean": 3.42, "tensor": [[4.45, 0, 0], [0, 3.4, -0.07], [0, -0.11, 2.4]]}, {"site": "In", "mean": 2.74, "tensor": [[2.97, 0, 0], [0, 2.84, 0.23], [0, 0.31, 2.42]]}, {"site": "S1", "mean": -2.1, "tensor": [[-2.6, 0, 0], [0, -2.08, -0.12], [0, 0.05, -1.63]]}, {"site": "S2", "mean": -2.54, "tensor": [[-3.37, 0, 0], [0, -1.72, 0.07], [0, 0.02, -2.52]]}, {"site": "S3", "mean": -2.38, "tensor": [[-2.57, 0, 0], [0, -2.4, 0.01], [0, -0.1, -2.17]]}, {"site": "S4", "mean": -2.45, "tensor": [[-2.0, 0, 0], [0, -3.01, -0.05], [0, -0.12, -2.34]]}, {"site": "S5", "mean": -2.16, "tensor": [[-1.91, 0, 0], [0, -2.54, 0.09], [0, 0.04, -2.02]]}]}, "ground_state": {"method": "r²SCAN+rVV10", "program": "dft", "energy_above_hull_meV_per_atom": 14, "magnetic_order": "none"}, "notes_on_the_results": {"notes": ["Those differ slightly, which adds to the error of any difference between the runs, and can by itself fail a check.", "The field's k-mesh was a little too coarse. So HSE06's response is corrected by two thirds of the change that r²SCAN shows from that mesh to a converged one, since HSE06's electronic permittivity changed by about that share in our tests. Uncorrected, the mean electronic permittivity is 5.18."]}, "run_times": {"this_property": ["HSE06 single point (18 atoms, 10 k-points): 15 s on 16 vCPUs (AMD EPYC).", "HSE06 DFPT permittivity and Born charges with their ground state (18 atoms, 10 k-points): 8.9 min on 32 vCPUs (Intel Xeon).", "r²SCAN DFPT permittivity and Born charges with their ground state (18 atoms, 10 k-points): 1.7 min on 16 vCPUs (Intel Xeon).", "r²SCAN DFPT permittivity and Born charges with their ground state (18 atoms, 40 k-points, further k-points of its own for the field's response): 39 s on 16 vCPUs (AMD EPYC).", "Together these used 5.4 vCPU-hours."]}}